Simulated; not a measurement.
{"formula": "MgHgCd2S4", "space_group": "I-42m", "property": "Seebeck coefficient against doping and temperature", "of": {"carriers": "holes"}, "method": {"name": "Boltzmann equation at a constant relaxation time, on r²SCAN's bands with spin–orbit coupling and without rVV10", "program": "The DFT code and BoltzTraP2 26.3.1"}, "notes": ["BoltzTraP2 interpolated the bands from 142 k-points that symmetry leaves distinct, and misses further points near the edges by about 2 meV.", "Each mass is that of one parabolic band with as many holes and the same conductivity or Seebeck coefficient.", "The values without an axis are for grains of all orientations side by side.", "While one sign of carrier conducts, the coefficient depends on how the relaxation time changes with energy, and not on its length. The second set of values has scattering in proportion to the density of states, which in doped crystals missed measurements by more, nearly always falling short, and sometimes had the wrong sign.", "Doping only moves the Fermi level in the static crystal's bands, which is crude at 10²¹ per cm³. Phonon drag and polarons are left out, and whether the crystal can be so doped or so heated isn't calculated.", "The remaining notes are on the crystal's structure and ground state.", "The gap in r²SCAN+rVV10 is typically 20 to 30% too narrow, by our tests."], "caution": "Some of these results are doubtful; see the notes after them.", "values": {"net_doping_per_cm3": [1e+18, 1e+19, 1e+20, 1e+21], "seebeck_coefficient_microvolt_per_K": {"300 K": [613, 417, 230, 80], "600 K": [712, 514, 319, 140], "900 K": [764, 566, 368, 180]}, "seebeck_coefficient_with_scattering_by_density_of_states_microvolt_per_K": {"300 K": [517, 324, 161, 51], "600 K": [644, 446, 256, 96], "900 K": [701, 505, 309, 130]}, "seebeck_coefficient_by_axis_microvolt_per_K": {"a": {"300 K": [616, 419, 231, 80], "600 K": [713, 515, 319, 140], "900 K": [763, 565, 368, 179]}, "c": {"300 K": [608, 412, 227, 80], "600 K": [712, 514, 318, 141], "900 K": [765, 567, 370, 183]}}, "conductivity_over_relaxation_time_1e18_per_ohm_m_s": {"300 K": [0.026, 0.26, 2.6, 25], "600 K": [0.025, 0.25, 2.5, 24], "900 K": [0.024, 0.24, 2.4, 23]}, "conductivity_over_relaxation_time_by_axis_1e18_per_ohm_m_s": {"a": {"300 K": [0.025, 0.25, 2.5, 25], "600 K": [0.025, 0.25, 2.5, 24], "900 K": [0.024, 0.24, 2.4, 23]}, "c": {"300 K": [0.027, 0.27, 2.6, 26], "600 K": [0.026, 0.26, 2.6, 25], "900 K": [0.024, 0.24, 2.4, 24]}}, "undoped_seebeck_coefficient_microvolt_per_K": {"900 K": -597}, "undoped_seebeck_coefficient_with_scattering_by_density_of_states_microvolt_per_K": {"900 K": -894}, "undoped_seebeck_coefficient_by_axis_microvolt_per_K": {"a": {"900 K": -605}, "c": {"900 K": -580}}, "undoped_conductivity_over_relaxation_time_1e18_per_ohm_m_s": {"900 K": 0.00029}, "undoped_conductivity_over_relaxation_time_by_axis_1e18_per_ohm_m_s": {"a": {"900 K": 0.0003}, "c": {"900 K": 0.00028}}, "undoped_carriers_of_each_sign_per_cm3": {"900 K": 2000000000000000.0}, "fermi_level_below_the_valence_band_top_eV": {"300 K": [-0.11, -0.05, 0.02, 0.14], "600 K": [-0.28, -0.16, -0.04, 0.13], "900 K": [-0.48, -0.3, -0.12, 0.09]}, "conductivity_mass_in_electron_masses": {"300 K": [1.1, 1.1, 1.1, 1.1], "600 K": [1.1, 1.1, 1.1, 1.2], "900 K": [1.2, 1.2, 1.2, 1.2]}, "seebeck_mass_in_electron_masses": {"300 K": [2.5, 2.6, 2.7, 2.8], "600 K": [2.7, 2.7, 2.7, 2.8], "900 K": [2.7, 2.7, 2.7, 2.7]}, "highest_power_factor_over_relaxation_time_1e10_W_per_m_K2_s": {"300 K": 18, "600 K": 48, "900 K": 74}, "doping_at_that_power_factor_per_cm3": {"300 K": 4e+20, "600 K": 1e+21, "900 K": 1e+21}, "seebeck_coefficient_at_that_power_factor_microvolt_per_K": {"300 K": 127, "600 K": 140, "900 K": 180}, "gap_of_these_bands_eV": 1.64}, "structure": {"cell": {"a": 5.8, "c": 11.644}, "sites": [["Mg", "2a", 0, 0, 0], ["Hg", "2b", 0, 0, 0.5], ["Cd", "4d", 0, 0.5, 0.25], ["S", "8i", 0.2409, 0.2409, 0.1227]], "relaxed_in": "r²SCAN+rVV10", "starting_structure": "a calculated one from the Alexandria database"}, "ground_state": {"method": "r²SCAN+rVV10", "program": "dft", "energy_above_hull_meV_per_atom": 29, "magnetic_order": "none"}, "notes_on_the_results": {"notes": ["The bands have a gap of 1.64 eV, against a gap of 1.65 eV without spin–orbit coupling.", "Within 0.3 eV of their top, the valence bands have maxima at Γ (one valley) and at Γ (one valley, shared by 2 bands, 0.03 eV lower).", "The undoped values hang on the gap, and the coefficient above all on the assumption that electrons and holes have the same relaxation time. At 900 K they hold only for a perfect crystal, since a real one's defects can outnumber so few carriers. At 900 K the coefficient can be tens of μV/K off, since the sums count no state over 18 kT from the Fermi level. At 300 and 600 K the gap is too wide for the sums to give them.", "The highest power factor is sought among the dopings of 10¹⁷ to 10²¹ per cm³ that give the coefficient the carriers' own sign, and leave the Fermi level within 0.5 eV of the gap. At 600 and 900 K it is still rising at one of those limits."], "on_the_method": {"known_error": "In our only tests with gaps over 1 eV in r²SCAN, on three oxides and TiCoSb, whose gaps reach 2.2 eV, it fell short of all 14 measured coefficients, typically by a third."}}, "run_times": {"this_property": ["r²SCAN single point, 2 runs (8 atoms): 6 s (75 k-points) and 14 s (200 k-points) on 4 vCPUs (Intel Xeon 6975P-C).", "r²SCAN single point with band energies, 2 runs (8 atoms, 75 k-points): 8 s (bands at 3 k-points) and 12 s (bands at 49 k-points) on 4 vCPUs.", "r²SCAN+SOC single point with band energies, 3 runs (8 atoms, 75 k-points): from 13 s (bands at 27 k-points) to 27 s (bands at 87 k-points) on 16 vCPUs (AMD EPYC), summing to 60 s.", "r²SCAN+SOC single point with band energies (8 atoms, 75 k-points, bands at 7 k-points): 20 s on 4 vCPUs (AMD EPYC).", "BoltzTraP2, band interpolation and Boltzmann transport (8 atoms, 14 bands, 142 irreducible k-points): 9 s on 4 vCPUs (AMD EPYC).", "BoltzTraP2, band interpolation and search for valleys (8 atoms, 14 bands, 142 irreducible k-points): 9 s on 4 vCPUs (AMD EPYC).", "Together these used 21 vCPU-minutes."]}}